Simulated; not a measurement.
{"formula": "Rb2TiP2", "space_group": "Ibam", "property": "lattice thermal conductivity", "of": {"temperature_K": 600}, "method": {"name": "the phonons' Boltzmann equation with three-phonon, four-phonon and isotope scattering, and wave-like tunnelling between branches, on forces from r²SCAN+rVV10", "program": "The DFT code, phono3py 4.13 and FourPhonon 1.3, with our own scripts for the force constants", "known_error": "In our test of r²SCAN near 300 K on 7 crystals with such strongly damped phonons, it was typically a factor of 1.4 from the measured value, and mostly too low."}, "notes": ["The crystal is taken as perfectly ordered, and any mixing of its elements on one kind of site, as in a solid solution, would usually lower the conductivity, and greatly if their masses differ widely.", "The conductivity is a mean over directions, for the perfect lattice as it is at 0 K, whether or not that survives to this temperature.", "The force constants were fitted to the forces in 128 randomly displaced supercells, with Born charges found by perturbation theory with r²SCAN.", "The strongest bonds set the cubic forces' share, which says little of a loosely held atom.", "The carriers' medians are weighted by the heat that each mode carries, and that of the free path needn't be the product of the other two. These medians follow whichever modes still carry the heat, so more scattering can raise them.", "The carriers' speed along a direction is only its part that way, and the figures that name no direction are of the mean.", "Branches are counted from the lowest at each wavevector.", "The phonons' mesh has 990 wavevectors, and a listed mode's share of the heat is that of all its equivalent wavevectors together. The modes nearest Γ also stand for the longer waves that the mesh misses, so their shares, and those of the lowest frequencies, depend on the mesh. The four-phonon rates are sampled at random, so the lifetime and share of a mode that is scattered mostly that way can be far off.", "Tunnelling between branches is in the conductivity, and is left out of the shares of the heat and of the medians.", "Wavevectors q are in the reciprocal axes of the conventional cell. After ≡ comes the shortest equivalent one."], "caution": "Some of these results are doubtful; see the notes after them.", "values": {"conductivity_W_per_m_K": 1.0, "conductivity_by_axis_W_per_m_K": {"a": 0.57, "b": 0.44, "c": 2.1}, "isotopically_pure_conductivity_W_per_m_K": 1.0, "conductivity_in_100_nm_grains_W_per_m_K": 0.96, "conductivity_by_axis_within_one_100_nm_grain_W_per_m_K": {"a": 0.51, "b": 0.4, "c": 2.0}, "frequency_below_which_heat_is_carried_in_100_nm_grains_cm-1": {"50%": 81, "90%": 356}, "percent_of_heat_by_the_lowest_three_branches_in_100_nm_grains": 43, "lattice_thermal_diffusivity_mm2_per_s": 0.8, "isochoric_heat_capacity_MJ_per_m3_K": 1.3, "heat_carriers": {"median_free_path_nm": 3.8, "median_speed_km_per_s": 2.7, "median_lifetime_ps": 1.2, "percent_of_heat_capacity_that_carries_half_the_heat": 3.5}, "heat_carriers_along_the_best_direction": {"median_speed_km_per_s": 3.3, "median_lifetime_ps": 0.95, "percent_of_heat_capacity_that_carries_half_the_heat": 2.8}, "heat_carriers_along_the_worst_direction": {"median_speed_km_per_s": 1.4, "median_lifetime_ps": 3.1, "percent_of_heat_capacity_that_carries_half_the_heat": 0.39}, "frequency_below_which_heat_is_carried_cm-1": {"50%": 64, "90%": 355}, "percent_of_heat_by_frequency_cm-1": {"0 to 50": 47, "50 to 100": 8, "100 to 150": 10, "150 to 200": 8, "200 to 250": 8, "250 to 300": 0, "300 to 350": 9, "350 to 400": 9, "over 400": 2}, "percent_of_heat_by_branch": {"1": 14, "2": 17, "3": 16, "4": 1, "5": 1, "6": 1, "7 to 30": 51}, "modes_that_carry_the_most_heat": [{"branch": 3, "at": "q = (0, 1/5, 1/11)", "equivalent_wavevectors": 4, "frequency_cm-1": 25, "speed_km_per_s": 4.3, "lifetime_ps": 10, "percent_of_heat": 1.9}, {"branch": 3, "at": "q = (1/9, 1/5, 1/11)", "equivalent_wavevectors": 8, "frequency_cm-1": 30, "speed_km_per_s": 3.7, "lifetime_ps": 6.0, "percent_of_heat": 1.5}, {"branch": 3, "at": "q = (0, 0, 1/11)", "equivalent_wavevectors": 2, "frequency_cm-1": 24, "speed_km_per_s": 4.7, "lifetime_ps": 11, "percent_of_heat": 1.4}, {"branch": 3, "at": "q = (1/9, 0, 1/11)", "equivalent_wavevectors": 4, "frequency_cm-1": 28, "speed_km_per_s": 4.2, "lifetime_ps": 7.4, "percent_of_heat": 1.3}, {"branch": 3, "at": "q = (1/9, 0, 0)", "equivalent_wavevectors": 2, "frequency_cm-1": 17, "speed_km_per_s": 3.3, "lifetime_ps": 16, "percent_of_heat": 1.1}, {"branch": 3, "at": "q = (0, 1/5, 0)", "equivalent_wavevectors": 2, "frequency_cm-1": 19, "speed_km_per_s": 3.8, "lifetime_ps": 11, "percent_of_heat": 0.9}, {"branch": 27, "at": "q = (1/9, 1/5, 1/11)", "equivalent_wavevectors": 8, "frequency_cm-1": 357, "speed_km_per_s": 11, "lifetime_ps": 0.53, "percent_of_heat": 0.9}, {"branch": 2, "at": "q = (1/9, 2/5, 1/11)", "equivalent_wavevectors": 8, "frequency_cm-1": 27, "speed_km_per_s": 3.5, "lifetime_ps": 5.0, "percent_of_heat": 0.9}], "heat_capacity_weighted_anharmonic_linewidth_percent_of_frequency": 7.0, "cubic_forces_at_classical_thermal_displacements_percent_of_harmonic": 29, "four_phonon_percent_of_heat_carrying_phonons_scattering": 21, "tunnelling_percent_of_conductivity": 17}, "structure": {"cell": {"a": 7.28, "b": 13.443, "c": 6.388}, "sites": [["Rb", "8j", 0.1444, 0.3473, 0], ["Ti", "4a", 0, 0, 0.25], ["P", "8j", 0.1722, 0.0937, 0]], "relaxed_in": "r²SCAN+rVV10", "starting_structure": "a calculated one from the Alexandria database"}, "ground_state": {"method": "r²SCAN+rVV10", "program": "dft", "energy_above_hull_meV_per_atom": 0, "magnetic_order": "none"}, "notes_on_the_results": {"notes": ["The conductivity would be 27% higher without four-phonon scattering, and 2% lower in the relaxation-time approximation.", "Our own correction for the longest sound waves, which phono3py's mesh samples poorly, gives 5% of the conductivity.", "The grains' walls are taken to scatter every phonon. The conductivity in grains includes 0.18 W/(m K) of tunnelling, which was calculated again with the walls' scattering added to the modes' widths. The values by axis within one grain include tunnelling.", "Tunnelling isn't calculated again for the mean values without four-phonon scattering and with one isotope of each element, but is held at 0.18 W/(m K).", "By the fitted force constants, the lowest optical mode at Γ is 58 cm⁻¹, moving the atoms mostly along c, with 100% of its kinetic energy on Rb; and the lowest mode of the waves that double the cell, at the zone-boundary point q = (0, 0, 1) ≡ (0, 1, 0), is 13 cm⁻¹, moving the atoms mostly along c, with 56% of its kinetic energy on Rb, 25% on P and 19% on Ti. Under 40 cm⁻¹ the fit can be off by tens of cm⁻¹, and can hide a weak instability. A mode can be low because its atoms are heavy, so these shares needn't show which atom is held most loosely.", "At 600 K its phonons are strongly damped. Heat then also shifts their frequencies, which is left out, and can change the value by a third or more.", "In its harmonic spectrum, by frozen waves, a mode at Γ or on the zone's boundary is too soft, beside the calculation's noise, to be sure of its frequency or that it's real.", "The remaining notes are on the crystal's structure and ground state.", "At its size, the gap in r²SCAN+rVV10 is typically 20 to 40% too narrow, by our tests, and can be under half the real one."]}, "run_times": {"this_property": ["Drawing of randomly displaced supercells: 2 s on 4 vCPUs (Intel Xeon).", "r²SCAN+rVV10 single point, 120 runs: from 6 s (40 atoms, 4 k-points) to 40 s (50 atoms, 2×2×2 k-mesh) on 16 vCPUs, summing to 24 min.", "r²SCAN+rVV10 single point, 12 runs (30 atoms, 6 k-points): 21 to 30 s each on 4 vCPUs (Intel Xeon), summing to 5.2 min.", "r²SCAN DFPT permittivity and Born charges with their ground state (10 atoms, 135 k-points, further k-points of its own for the field's response): 39 s on 16 vCPUs (AMD EPYC).", "phono3py and FourPhonon, phonon Boltzmann transport with three-phonon scattering and randomly sampled four-phonon processes, after a fit of force constants to given forces (10 atoms, 990 three-phonon q-points): 2.9 min on 16 vCPUs (AMD EPYC).", "Together these used 7.5 vCPU-hours."]}}